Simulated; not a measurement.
{"title": "Diffusion of Hf through V₂AlC, by Al vacancies", "series": ["Guests in V₂AlC, on the Al site", "Hf in conducting carbides, on a metal's site"], "method": "Plane-wave PAW DFT in our DFT code, in a neutral periodic cell of the ideal crystal, of fixed size, at 0 K, with no zero-point energy or spin–orbit coupling. The learned potential PET-OMat-S 1.0 proposed starting structures, and gives none of the values. r²SCAN relaxed them with quicker settings: a 2×2×2 k-mesh, a smearing of 0.2 eV, coarser grids, larger cores for a host's late metals, and plane waves that fade out around 390 eV. r²SCAN's energies are single points at those structures, on a 6×6×5 mesh (interpolated from a coarser one) with that cutoff at 390 eV and a search for lower electronic and magnetic states, and are extrapolated from a smearing of 0.1 eV to none. PBEsol, RPBE and optB86b-vdW gave single points on the coarse mesh, with spin only where r²SCAN has moments and with those structures stretched to each one's own lattice, and take r²SCAN's correction for the mesh.", "search": "The potential found 9 forms and tried 41 paths between them. r²SCAN then made 10 relaxations, screened the saddles that could matter by single points, and made 3 climbing-image elastic bands, from bent starts. No saddle's vibrations were calculated. The search allows one vacancy, within 5.7 Å of the guest, and at most one host atom on a wrong site, so it leaves out clusters of vacancies. This is diffusion through the perfect lattice, while in a real film grain boundaries are often much faster.", "definitions": "The migration barrier is the highest saddle of the lowest path found on which the guest can travel without end, over the defect's lowest form. The pair has to travel as a whole, so the vacancy must also get round the guest, or leave it and come back. A binding energy is positive where the two attract. The activation energies are the highest saddle over the lone guest on its site, with and without the cost of making the vacancy, and hold at low temperature while few guests are paired. But where a vacancy costs less than the binding energy, most guests on these sites are paired in equilibrium, so the one with equilibrium vacancies counts from the pair, and equals the migration barrier. Clusters aren't allowed for. A guest that prefers another sort of site has to pay that difference too. A removed host atom joins its own pure element (body-centred cubic V; face-centred cubic Al; diamond), so energies for different sites aren't for one equilibrium. A relaxation volume is by how much the defect would swell the crystal at a fixed shape (which the bulk modulus also assumes), and directions are on the conventional cell's three axes.", "known_errors": "Against measurements, the main method's activation energies with equilibrium vacancies, taken at a pure element's chemical potential or midway between the two and not at these records' narrower limits, were 51% off on average (2.25 eV, and at worst 101% too high, for Mo in MoSi₂) for 10 cases in TiC, ZrC, NbC, NiAl, MoSi₂, TiSi₂, CoSi₂ and TiN, and 9 were too high. That misses our mark for the values. The other functionals erred alike. The cell's size and the search's limits explain a part. The rest, which wasn't tested, is probably that real samples are off stoichiometry, and diffuse by clusters of defects or along boundaries. So diffusion in a real film may be many decades faster. The barrier wasn't checked apart from the other terms. In tests, a final mesh 1.6 times as dense moved 9 barriers by 0.01 eV on average (0.4% of their size, and 0.03 eV at most), and 21 vacancies' formation energies by 0.03 eV on average (1.4% of their size, and 0.13 eV at most). Cells of twice the size moved 14 barriers by 0.09 eV on average (3.0% of their size, and 0.39 eV at most), and 12 vacancies' formation energies by 0.07 eV on average (2.3% of their size, and 0.29 eV at most). VASP in our DFT code's place moved 7 barriers by 0.01 eV on average (0.3% of their size, and 0.02 eV at most), and 4 vacancies' formation energies by 0.01 eV on average (0.3% of their size, and 0.02 eV at most). The search can miss a lower path or form. Of 53 routes that a test searched again, twice as hard and with other potentials, 4 ended with a saddle or a resting form over 0.1 eV lower, and 2 with one that much higher, by up to 23% of the barrier. Binding energies are less sure in proportion. The denser mesh moved 7 of them by 0.03 eV on average (9% of their size, and 0.06 eV at most), and the larger cells moved 10 by 0.04 eV (10%, and 0.14 eV at most).", "host": {"name": "V₂AlC", "structure": "layered MAX phase", "space_group": "P6_3/mmc (194)", "r²SCAN lattice constants, Å": [2.886, 2.886, 13.119], "r²SCAN bulk modulus, GPa": 185, "supercell": "128 sites, at least 11.54 Å from their images", "formation energy, eV per atom": {"r²SCAN": -0.62, "PBEsol": -0.58, "RPBE": -0.56, "optB86b-vdW": -0.57}}, "values": {"migration barrier, eV": {"r²SCAN": 1.02, "PBEsol": 0.88, "RPBE": 0.87, "optB86b-vdW": 0.87}, "vacancy's formation energy, eV": {"against pure Al": {"r²SCAN": 2.98, "PBEsol": 2.94, "RPBE": 2.66, "optB86b-vdW": 2.86}}, "activation energy with equilibrium vacancies, eV": {"against pure Al": {"r²SCAN": 3.97, "PBEsol": 3.81, "RPBE": 3.51, "optB86b-vdW": 3.71}}, "binding energy of the lowest pair, eV": {"r²SCAN": 0.03, "PBEsol": 0.02, "RPBE": 0.02, "optB86b-vdW": 0.02}, "activation energy at a fixed concentration of vacancies, eV": {"r²SCAN": 0.99, "PBEsol": 0.86, "RPBE": 0.85, "optB86b-vdW": 0.85}, "r²SCAN binding energy of a pair 5.0 Å apart, eV": 0.03, "the path's highest hop that moves the guest": {"in which": "the guest moves 2.76 Å", "its top over the lowest pair, eV": {"r²SCAN": 1.02, "PBEsol": 0.86, "RPBE": 0.87, "optB86b-vdW": 0.87}}, "directions": "That barrier is for travel within the (0 0 1) plane or any equivalent. No way in all three dimensions was established. A vacancy that goes further than 5.7 Å from the guest wasn't tried, and might open more directions at that barrier.", "agreement": "r²SCAN, PBEsol, RPBE and optB86b-vdW put the migration barrier from 0.87 to 1.02 eV, a spread of 15% of r²SCAN's value."}, "rates": {"about": "Each is log₁₀ of a rate in s⁻¹, as ν exp(−E/kT) with that functional's energy. ν is 1.8 THz, the frequency in a sine-shaped well of the limiting hop's r²SCAN height, length and mass. That leaves out the entropy and the number of equivalent hops, which can add two or more decades, and an error of 0.1 eV is 0.75 decades at 400 °C.", "one pair's passages over the highest saddle": {"100 °C": {"r²SCAN": -1.5, "PBEsol": 0.3, "RPBE": 0.5, "optB86b-vdW": 0.5}, "400 °C": {"r²SCAN": 4.6, "PBEsol": 5.6, "RPBE": 5.7, "optB86b-vdW": 5.7}, "800 °C": {"r²SCAN": 7.5, "PBEsol": 8.1, "RPBE": 8.2, "optB86b-vdW": 8.2}}}, "the lowest form, in r²SCAN": {"form": "The guest is on a site of Al, 0.02 Å from its centre. Empty site: Al (5.0 Å from the guest).", "guest's nearest atoms' distances, Å": {"V": [2.77, 2.77, 2.78, 2.78, 2.78, 2.78], "Al": [2.91, 2.91, 2.93, 2.93, 2.93, 2.93]}, "guest's moment, μB": 0.0, "relaxation volume, Å³": 5.7, "atoms around the guest (x y z from it, Å)": "V 1.45 0.84 -2.20; V 1.45 0.84 2.20; V -0.02 -1.70 -2.20; V -1.48 0.84 -2.20; V -0.02 -1.70 2.20; V -1.48 0.84 2.20; Al 1.40 -2.55 0.00; Al -1.51 2.49 0.00; Al 1.55 2.49 0.00; Al 2.93 0.09 0.00; Al -1.44 -2.55 0.00; Al -2.93 0.03 0.00"}, "the highest saddle, in r²SCAN": {"on a hop in which": "the guest moves 2.76 Å", "guest's nearest atoms' distances, Å": {"V": [2.52, 2.52, 2.99, 2.99, 2.99, 2.99], "Al": [2.63, 2.77]}, "guest's moment, μB": 0.0, "relaxation volume, Å³": 5.4, "atoms around the guest (x y z from it, Å)": "V 0.00 1.08 -2.28; V 0.00 1.08 2.28; Al 0.01 -2.63 0.00; Al 0.00 2.77 0.00; V 1.40 -1.51 -2.17; V -1.40 -1.51 -2.17; V 1.40 -1.51 2.17; V -1.40 -1.51 2.17; C 0.00 -0.65 -3.32; C 0.00 -0.65 3.33"}, "path": {"about": "Energies here are r²SCAN's with the quicker settings, over form A, which is the lowest with the final ones. These hops can be repeated without end, and each round advances the guest by 2.5 Å along [1 -1 0] on average.", "forms": {"A": {"energy, eV": 0.0, "form": "The guest is on a site of Al, 0.02 Å from its centre. Empty site: Al (5.0 Å from the guest)."}, "B": {"energy, eV": 0.12, "form": "The guest is on a site of Al, 0.06 Å from its centre. Empty site: Al (2.8 Å from the guest)."}, "C": {"energy, eV": 0.04, "form": "The guest is on a site of Al, 0.04 Å from its centre. Empty site: Al (5.0 Å from the guest)."}}, "hops": [{"from": "A", "to": "B", "in which": "an atom of Al moves 2.72 Å", "top, eV": 0.9}, {"from": "B", "to": "C", "in which": "an atom of Al moves 2.78 Å", "top, eV": 0.97}, {"from": "C", "to": "B", "in which": "an atom of Al moves 2.78 Å", "top, eV": 0.97}, {"from": "B", "to": "B", "in which": "the guest moves 2.76 Å", "top, eV": 1.05}, {"from": "B", "to": "A", "in which": "an atom of Al moves 2.72 Å", "top, eV": 0.9}]}, "run_times": ["r²SCAN relaxation of the perfect supercell, in our DFT code (128 atoms): 65 s on 16 vCPUs (AMD EPYC).", "r²SCAN single points at the full cutoff, on the fine mesh with a search for lower electronic states, and on the coarse mesh, in our DFT code, 2 runs (127 to 128 atoms): 809 to 1,558 s each on 16 vCPUs (AMD EPYC).", "single points in PBEsol, RPBE, optB86b-vdW, in our DFT code, 2 runs (127 to 128 atoms): 161 to 207 s each on 8 vCPUs (AMD EPYC).", "relaxations of a reference crystal or molecule in each functional, in our DFT code, 10 runs (1 to 8 atoms): 4 to 51 s each on 8 vCPUs (AMD EPYC, Intel Xeon).", "a search for forms and paths with the learned potential PET-OMat-S 1.0, which only proposes structures (127 atoms): 445 s on 8 vCPUs (AMD EPYC).", "a stretch of the search for the lowest path, which is many r²SCAN relaxations and elastic bands, in our DFT code (127 atoms): 107 s on one H100.", "r²SCAN single points at the full cutoff, on the fine mesh with a search for lower electronic states, and on the coarse mesh, in our DFT code, 6 runs (127 to 128 atoms): 36 to 60 s each on one H100.", "single points in PBEsol, RPBE, optB86b-vdW, in our DFT code, 2 runs (127 to 128 atoms): 11 to 63 s each on one H100.", "a search for single sites' forms with the learned potential PET-OMat-S 1.0, which only proposes structures, 2 runs (127 to 128 atoms): 59 to 288 s each on 4 vCPUs (AMD EPYC, Intel Xeon).", "r²SCAN relaxations of one site, in our DFT code, 2 runs (127 to 128 atoms): 112 to 174 s each on 8 vCPUs (AMD EPYC, AMD EPYC 9755)."]}